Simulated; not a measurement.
{"formula": "BaYb2CoO5", "space_group": "Pnma", "property": "electric field gradients and quadrupole couplings", "method": {"name": "r²SCAN+U (U = 2.3 eV on Co)", "program": "dft", "known_error": "In our tests on 74 crystals, none a known magnet or with a U, 83 quadrupole couplings lay typically 10% from the measured ones, but small ones can be far off, and in four salts with nearly degenerate d orbitals Fe's Mössbauer splittings were mostly 1.6 to 3 times too large."}, "notes": ["The gradients are for atoms at rest. Vzz is the tensor's principal value of largest size. A coupling is the size of eQVzz/h, for the isotope's tabulated quadrupole moment Q (Stone, IAEA, INDC(NDS)-0833, 2021). A site's number counts its element's sites in the structure's order.", "Spin–orbit coupling is left out, which can move the gradients at and beside Yb. In our tests it moved some heavy elements' by next to nothing, and Bi's in Bi₂Se₃ by over half.", "The gradients are those of the magnetic state, whose order, uneven filling of the orbitals or slight distortion can give a site a gradient or an asymmetry that the structure's symmetry forbids. Where it makes a site's atoms differ, the largest is given. An NQR line leaves out the hyperfine field of that order, which would split it.", "The remaining notes are on the crystal's structure and ground state.", "r²SCAN binds trivalent Yb too weakly, by about 0.6 eV for each Yb atom beyond its usual error, and divalent YbCl₂ by 0.4, in our tests against measurement. It also puts Yb's filled 4f levels too high, which narrows the gap of a compound of divalent Yb or closes it.", "Beside the open 4f shell of trivalent Ce, Eu or Yb, the gap in r²SCAN+U usually opens at the 4f levels, and was 4 to 8 times too narrow in our tests on five oxides.", "r²SCAN+U can choose the wrong magnetic order, or give one to a crystal that really has none."], "caution": "Some of these results are doubtful; see the notes after them.", "values": {"sites": {"Ba": {"Vzz_1e21_V_per_m2": 9.97, "asymmetry": 0.24, "isotope": "137Ba", "quadrupole_coupling_size_MHz": 56.9, "highest_NQR_line_MHz": 28.7}, "Yb1": {"Vzz_1e21_V_per_m2": null}, "Yb2": {"Vzz_1e21_V_per_m2": null}, "Co": {"Vzz_1e21_V_per_m2": -8.52, "asymmetry": 0.69, "Vzz_axis": "at 57° to its shortest bond (to O)", "isotope": "59Co", "quadrupole_coupling_size_MHz": 86.6, "highest_NQR_line_MHz": 17.6}, "O1": {"Vzz_1e21_V_per_m2": 3.06, "asymmetry": 0.23, "isotope": "17O", "quadrupole_coupling_size_MHz": 1.89, "highest_NQR_line_MHz": 0.563}, "O2": {"Vzz_1e21_V_per_m2": 2.76, "asymmetry": 0.48, "isotope": "17O", "quadrupole_coupling_size_MHz": 1.71, "highest_NQR_line_MHz": 0.491}, "O3": {"Vzz_1e21_V_per_m2": 2.3, "asymmetry": 0.27, "isotope": "17O", "quadrupole_coupling_size_MHz": 1.42, "highest_NQR_line_MHz": 0.42}}}, "structure": {"cell": {"a": 12.169, "b": 5.638, "c": 7.015}, "sites": [["Ba", "4c", 0.0996, 0.25, 0.0711], ["Yb", "4c", 0.2104, 0.25, 0.6186], ["Yb", "4c", 0.4266, 0.25, 0.8963], ["Co", "4c", 0.3456, 0.25, 0.2982], ["O", "4c", 0.3971, 0.25, 0.5758], ["O", "8d", 0.0662, 0.5015, 0.666], ["O", "8d", 0.2257, 0.5009, 0.3627]], "relaxed_in": "r²SCAN+U (U = 2.3 eV on Co)", "starting_structure": "a measured one from the Crystallography Open Database"}, "ground_state": {"method": "r²SCAN+U", "program": "dft", "energy_above_hull_meV_per_atom": 0, "magnetic_order": "ferrimagnetic", "kind_of_order_is_decided_in_this_method": false}, "notes_on_the_results": {"notes": ["In 10²¹ V/m², Vzz comes out as −8.53 (asymmetry 0.69) at Yb1 and −5.35 (asymmetry 0.46) at Yb2. That isn't given as a value, since the f shell may be partly filled, and this calculation can't be relied on for which of its orbitals are filled.", "By Löwdin's projections, Co's d orbitals hold 7.25 electrons, and dxy + dx²−y² − (dxz + dyz)/2 − dz² is −0.34, with z along the axis of Vzz. These counts move charge from anions to cations, so they compare only between sites with like neighbours, and to about 0.03 electron. A positive imbalance makes Vzz more positive, but uneven p orbitals, which aren't counted, often outweigh it.", "The remaining notes are on the crystal's structure and ground state.", "Learned potentials relaxed some other structures of this formula and put them higher, and DFT didn't calculate them, so one may still be lower.", "The magnetic order is undecided, since the lowest states are too close to rank with confidence.", "The electrons with a U may settle in several states, and this is the lowest that a search found in this cell.", "The ground state's band edges weren't searched for again with spin–orbit coupling, so its gap with that may be too wide."]}, "run_times": {"this_property": ["r²SCAN+U single point with electric field gradients (36 atoms, 180 k-points, spin-polarised): 7.2 min on 16 vCPUs (AMD EPYC).", "r²SCAN+U single point (36 atoms, 180 k-points, spin-polarised): 8.4 min on 16 vCPUs (AMD EPYC).", "Together these used 4.2 vCPU-hours."]}}